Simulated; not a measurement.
{"formula": "GaAlF6", "space_group": "R-3", "property": "point defect", "of": {"defect": "Mg on Al's site"}, "method": {"name": "r²SCAN supercell at one k-point, searched from several starting structures in PBEsol, corrected for its size, and set against HSE06's band edges", "program": "VASP 6.6.1, with our DFT code for the band edges and the permittivity, and pydefect 0.10.1 for the correction", "known_error": "Twenty-four acceptors' levels were 0.26 eV from measured ones on average, and mostly too deep, and localised holes were up to 0.8 eV too deep; formation energies were 0.5 eV off for Schottky and Frenkel pairs, nearly all in halides, and a like calculation of neutral oxygen vacancies was 0.8 eV off."}, "notes": ["Charges from +1 to −1 were calculated, in a supercell of 64 atoms whose images lie 9.8 Å apart. There, at one mean-value k-point, away from Γ, VASP relaxed twelve defect structures with PBEsol, and then, with r²SCAN, the best at each charge that the defect held. A relaxation stops, often at its first step in the second functional, once it is predicted to gain under 4 meV more in the first or 8 meV in the second, and that gain is counted. One that runs out of steps may have up to 50 meV left. The size correction (after Kumagai and Oba) uses a static permittivity of 5.2 to 5.7 by axis.", "The remaining notes are on the crystal's structure and ground state.", "The gap of a halide in r²SCAN is typically 25 to 35% too narrow, by our tests."], "caution": "Some of these results are doubtful; see the notes after them.", "structure": {"cell": {"a": 4.903, "c": 12.792}, "sites": [["Ga", "3a", 0, 0, 0], ["Al", "3b", 0, 0, 0.5], ["F", "18f", 0.0082, 0.3986, 0.2481]], "relaxed_in": "r²SCAN", "starting_structure": "a calculated one from the Alexandria database"}, "values": {"host_band_gap_eV": 8.92, "stable_charges": [0, -1], "further_charges_may_be_stable": true, "transition_levels": [{"charges": "0/-1", "above_valence_band_eV": 3.08, "below_conduction_band_eV": 5.84, "kind": "hole localised at the defect"}], "formation_energy_with_fermi_level_at_valence_band_top_eV": {"0": 1.17, "-1": 4.25}, "formation_energy_with_fermi_level_in_mid_gap_eV": -0.21, "growth_for_these_energies": {"favours_the_defect": "most", "chemical_potentials_from_elements_at_0_K_eV": {"Mg": -9.33, "Al": -12.21}, "in_equilibrium_with": ["F₂ gas at 1000 K and 1 bar", "solid AlF₃ from the Materials Project", "solid MgF₂ from the Materials Project"]}, "unpaired_electrons": {"0": 1, "-1": 0}, "capture_of_a_carrier": {"charge_before": 0, "captures": "electron", "zero_phonon_line_eV": 5.85, "relaxation_energy_eV": 2.21, "mean_phonon_energy_meV": 45, "huang_rhys_factor": 48.6, "classical_barrier_to_nonradiative_capture_eV": 1.5, "emission_peak_if_radiative_eV": 3.64, "emission_width_at_300_K_eV": 0.89}}, "ground_state": {"method": "r²SCAN", "program": "our DFT code", "energy_above_hull_meV_per_atom": 4, "magnetic_order": "none"}, "notes_on_the_results": {"notes": ["Aligned by the mean electrostatic potential, HSE06's valence-band top lies 1.15 eV below r²SCAN's, and its conduction-band bottom 0.36 eV above r²SCAN's, whose gap is 7.41 eV with the supercell's settings. Unless it is said below, a deep level stays put while those edges move, so its depth changes by that edge's shift.", "At the level (0/−1) the hole is localised on a single F (one with 1 Ga and 1 Mg neighbours). Its energy is taken from the orbital that it empties, in the distorted cell with that orbital filled, since r²SCAN would spread it out, and moves with the valence-band top from r²SCAN to HSE06. It isn't known whether the defect can turn positive, since no starting structure put a second hole into the first one's distortion.", "At a charge of −1, it has 6 F at 1.93 Å, where Al had 6 F at 1.81 Å. At a charge of 0 the defect has the localised hole. 92% of its orbital is on one F. The F's bond to Ga, of 1.82 Å, lengthens by 0.35 Å, and its bond to Mg, of 1.92 Å, lengthens by 0.23 Å. The F moves 0.22 Å relative to those neighbours.", "These energies put the crystal 4 meV per atom above its competing phases of other formulas, which is within the functional's error, so it is taken as level with them, which narrows the chemical potentials' range or fixes them.", "At a charge of 0 the defect can capture an electron from the conduction-band bottom, which frees 5.85 eV. The atoms then move, by 3.2 amu^½ Å in mass-weighted distance, and give 2.21 eV to phonons, so the emission peaks at 3.64 eV. Of that relaxation, 0.66 eV is the correction for the cell's size, mostly for the ions' polarisation beyond it. The motion and its forces are only those within the cell. By the forces that set off that motion, the phonons' mean energy is 45 meV, and so the Huang–Rhys factor is 49. That makes the band 0.75 eV wide at half its height in the cold, and 0.89 eV at 300 K. The two states' parabolas cross 1.5 eV up, which is the classical barrier to capture without light. Any error in HSE06's gap passes into these energies. Stiff modes rule the phonons' mean energy, so the Huang–Rhys factor is a lower bound. The electron is taken from its band's edge, though by this method it first traps itself in this crystal, by 0.82 eV, which would lower the zero-phonon line by as much. In our tests in GaN, this method's emission peaks were 0.15 to 0.9 eV too low.", "By this method a hole also traps itself in the perfect crystal, by 1.74 eV, so no more than the rest of its depth binds it to the defect.", "With the Fermi level at the valence-band top, the formation energy is 2.33 eV at a charge of +1. By these runs that charge is never stable, and in a larger cell the defect may not keep it.", "F₂ is taken as no richer than at 1000 K and 1 bar, and all else is at 0 K. With the Fermi level less than 4.68 eV below the conduction-band bottom its energy is below zero, so it would form until it had pushed the Fermi level back.", "Only the nearest neighbours are listed, so longer bonds may be left out. HSE06 often makes so wide a gap too narrow, by a few tenths of an eV or, in the widest, by over 2 eV, so levels may lie further from one edge or both than is given, and one just inside the true gap may be missed. The edges' error also passes into the formation energies of charged states, and of those with a shallow or localised carrier."]}, "run_times": {"this_property": ["Our DFT code, r²SCAN single point (8 atoms, 100 k-points): 5 s on 4 vCPUs (AMD EPYC).", "Our DFT code, HSE06 single point with band energies (8 atoms, 4×4×4 k-mesh, bands at 1 k-point): 15 s on 16 vCPUs (AMD EPYC).", "Our DFT code, r²SCAN single point with band energies (8 atoms, 6×6×6 k-mesh, bands at 4 k-points): 6 s on 4 vCPUs (AMD EPYC).", "Our DFT code, r²SCAN DFPT Γ-point phonons, permittivity and Born charges with their ground state (8 atoms, 100 k-points, further k-points of its own for the field's response): 11 s on 16 vCPUs (AMD EPYC).", "pydefect, finite-size charge corrections, 16 runs: 2 to 3 s each on 4 vCPUs (Intel Xeon), summing to 34 s.", "Its runs, timed or not, include those on the perfect crystal, and any on an element, but not those behind its hull of competing phases."]}}